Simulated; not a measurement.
{"title": "On MnCl₂(10-14), one Mn atom takes 2 N₂H₄", "sort": "ligand addition", "process": "A model of a step in thermal atomic layer etching. Materials and reagents are varied systematically, so this pair needn't be a known or workable etch.", "surface": "MnCl₂(10-14). The reacting atom is one of the top Mn atoms, chosen for its low coordination. It starts with 5 Cl as neighbours, of which no Cl is terminal.", "notation": "Each energy is that of its equation's right side less the left, so it's negative where energy is released. What isn't in square brackets is a gas.", "series": [{"series": "On chlorides, heavier halides and chlorinated surfaces, a metal atom takes 2 N₂H₄", "what_changes": "the surface", "here": "MnCl₂(10-14)"}, {"series": "On the (10-14) face of a dichloride of the CdCl₂ type, a metal atom takes 2 N₂H₄", "what_changes": "the compound", "here": "MnCl₂"}, {"series": "On MnCl₂(10-14), one Mn atom takes 2 of a neutral base", "what_changes": "the ligand", "here": "N₂H₄"}, {"series": "On MnCl₂(10-14), one Mn atom takes one N₂H₄ after another", "what_changes": "their number", "here": 2}], "method": {"slab": "The slab was cut from the crystal, at r²SCAN+rVV10's lattice, as a stoichiometric and nonpolar one whose ending the learned potential PET-MAD chose. Both its sides were relaxed in r²SCAN+rVV10 before its lowest atoms were held. Its ions start in high spin, all parallel. The searches for lower electronic states keep that order, and no Hubbard U is used. For this record DFT relaxed all but the 18 held atoms of the slab's 72 (Mn₂₄Cl₄₈), in a periodic cell of 13.15 by 13.15 Å at 66° (1.58 nm²) that is 27.5 Å high.", "dft": "Plane-wave PAW DFT in our DFT code, with a cutoff of 570 eV (around which the plane waves fade out), the Γ point alone, Gaussian smearing of 0.02 eV and a dipole correction. Each gas is one molecule in a box, at the same cutoff. Structures were converged on r²SCAN+rVV10's own forces, to 0.03 eV/Å unless a doubt says otherwise, by our optimiser, in which a learned potential only chooses the next point. Each energy is then a single point with a search for lower electronic states, magnetic ones included. The values in HSE06-D3(BJ), rev-vdW-DF2, RPBE and ωB97M-V are such single points on r²SCAN+rVV10's structures, and not those methods' own minima or saddles. RPBE has no dispersion term, so can put a state that dispersion binds, as it does a large adsorbed molecule, far too high.", "search": "Each changed surface was searched with the potential PET-MAD-S 1.6, learned from r²SCAN without spin, with D3(BJ) added, in 144 to 528 relaxations from random starts, short hot dynamics, ligands placed anew and hops of anions. That potential was shown Mg in place of Mn. The lowest forms were then annealed and ranked again by a second learned potential, for further starts. Only forms in which every ligand is whole and bonded to the reacting atom, and no other metal atom has moved by over 1.6 Å, were counted. Those counts include a deeper search, from new starts and with more moves of anions, for the surface with 2 N₂H₄ on its Mn atom and the surface without its Mn atom and 2 Cl. The vacancy was also searched without the limit on moves, which gained 0.1 eV at most. More starts were then made from these states' forms and their relatives' (with other ligands, or more or fewer, on this slab or a like one), and most were first relaxed and ranked with a second learned potential. Such a start led DFT to the given form of [the surface with 1 N₂H₄ on its Mn atom] and [the surface with 2 N₂H₄ on its Mn atom]. This record's counts and times leave out that ranking, and the starts that weren't kept. Molecules' shapes and spins were searched with the learned potential OrbMol-v2. DFT relaxed the lowest one or few of each, and its own lowest is given. A lower form may exist.", "crystal": "The bulk crystal is MnCl₂ in the space group R-3m, relaxed in r²SCAN+rVV10, with a 7×7×7 mesh of k-points. It starts as a ferromagnet, and its largest moment in μB ends at 4.6 in HSE06-D3(BJ), 4.6 in RPBE, 4.5 in rev-vdW-DF2, 4.6 in r²SCAN+rVV10 and 4.6 in ωB97M-V."}, "known_errors": ["This sort of step hasn't been checked against measurements on surfaces.", "A search with twice the effort and another seed led DFT to a form of one of the changed surfaces over 0.1 eV lower in 11 of 46 repeated cases (by up to 1.33 eV). Those repeats were made without any deeper search. On halides, slabs with 1.5 to 2.1 times the atoms changed 12 cases' energies by 0.076 eV on average (2.1% of their mean size), and by at most 0.22. VASP, on the same structures and where it found the same total moments, changed 26 cases' energies by 0.035 eV on average (1.3% of their mean size), and by at most 0.18. A finer k-mesh changed 24 cases' energies by 0.007 eV on average (0.2% of their mean size), and by at most 0.08.", "With two or more ligands on the atom, one search alone can miss a far lower form. ", "Molecules and crystals passed our check of the changes between like cases, against measured or tabulated enthalpies, which include the vibrations that these energies lack. r²SCAN+rVV10's mean errors, with their shares of the enthalpies' mean size, were 0.17 eV (5%) for 19 sublimations of halides, 0.10 eV (9%) for 13 gaseous dimers and adducts, 0.31 eV (33%) for 9 gas reactions that each exchange two to four F for Cl (half of it from InF₃ alone) and 0.33 eV (35%) for 4 reactions that form gaseous acetylacetonates. In the first two groups its values mostly lie above the enthalpies. On r²SCAN+rVV10's structures the four shares were 4, 8, 50 and 52% in HSE06-D3(BJ); 11, 10, 39 and 46% in rev-vdW-DF2; 43, 42, 41 and 53% in RPBE; 4, 5, 35 and 24% in ωB97M-V.", "Energies are electronic ones, extrapolated to no smearing, with no zero-point, thermal or entropy terms and no spin–orbit coupling. They hold for this slab and coverage, and the slab's size wasn't varied for this case.", "These are differences between minima. No barrier was calculated, nor any decomposition of the ligands, and each gas is the one written molecule, though some would condense or form larger ones."], "values": [{"quantity": "energy to take up the last ligand", "definition": "[the surface with 1 N₂H₄ on its Mn atom] + N₂H₄ → [the surface with 2 N₂H₄ on its Mn atom]", "eV": {"r²SCAN+rVV10": -1.44, "HSE06-D3(BJ)": -1.36, "rev-vdW-DF2": -1.29, "RPBE": -0.74, "ωB97M-V": -1.45}, "agreement": "The 4 methods with dispersion agree on the sign, and span 0.16 eV, or 11% of r²SCAN+rVV10's value. RPBE, without dispersion, has the same sign as r²SCAN+rVV10."}, {"quantity": "energy for the atom to leave with its ligands", "definition": "[the surface with 2 N₂H₄ on its Mn atom] → [the surface without its Mn atom and 2 Cl] + MnCl₂(N₂H₄)₂", "eV": {"r²SCAN+rVV10": 3.16, "HSE06-D3(BJ)": 3.28, "rev-vdW-DF2": 2.65, "RPBE": 0.86, "ωB97M-V": 3.38}, "agreement": "The 4 methods with dispersion agree on the sign, and span 0.73 eV, or 23% of r²SCAN+rVV10's value. RPBE, without dispersion, has the same sign as r²SCAN+rVV10."}, {"quantity": "energy for the atom to leave as its plain halide", "definition": "[the starting surface] → [the surface without its Mn atom and 2 Cl] + MnCl₂", "eV": {"r²SCAN+rVV10": 2.81, "HSE06-D3(BJ)": 3.01, "rev-vdW-DF2": 2.31, "RPBE": 1.07, "ωB97M-V": 3.09}, "agreement": "The 4 methods with dispersion agree on the sign, and span 0.78 eV, or 28% of r²SCAN+rVV10's value. RPBE, without dispersion, has the same sign as r²SCAN+rVV10."}, {"quantity": "energy of the whole removal from this site", "definition": "[the starting surface] + 2 N₂H₄ → [the surface without its Mn atom and 2 Cl] + MnCl₂(N₂H₄)₂", "eV": {"r²SCAN+rVV10": 0.43, "HSE06-D3(BJ)": 0.75, "rev-vdW-DF2": 0.17, "RPBE": -0.41, "ωB97M-V": 0.71}, "agreement": "The 4 methods with dispersion agree on the sign, and span 0.58 eV, or 135% of r²SCAN+rVV10's value. RPBE, without dispersion, has the opposite sign to r²SCAN+rVV10."}, {"quantity": "energy of the whole removal from the bulk crystal", "definition": "[one Mn atom's share of the bulk crystal] + 2 N₂H₄ → MnCl₂(N₂H₄)₂", "eV": {"r²SCAN+rVV10": -0.09, "HSE06-D3(BJ)": 0.14, "rev-vdW-DF2": -0.24, "RPBE": -0.62, "ωB97M-V": 0.09}, "agreement": "The 4 methods with dispersion disagree on the sign, and span 0.38 eV. RPBE, without dispersion, has the same sign as r²SCAN+rVV10."}], "notes": ["With 1 N₂H₄, 1 of the surface's own Cl has gone to a new site, and that state's energy includes this, on which the methods can differ much.", "With 2 N₂H₄, 1 of the surface's own Cl has gone to a new site, and that state's energy includes this, on which the methods can differ much.", "RPBE's values are less sure, since the program warned of the surface with 1 N₂H₄ on its Mn atom (lower energy magnetic state)."], "states": {"about": "All of these are r²SCAN+rVV10's, unless a key names another method. An atom's number is its place in the cell, and a bonded neighbour is any atom within about 1.3 times the sum of the covalent radii. Atoms' moments are Hirshfeld's. A slab's gap and edges are those of the whole thin slab at its k-points, surface states and underside included, so they aren't the material's own. Where a molecule has no bound empty level, its LUMO is a state of its box. The dipole is the whole cell's, and is positive where its positive end is on top. Numbers differ from state to state. Positions are those of the reacting atom, its ligands and their bonded neighbours, or of the atoms around a vacancy, with the vacuum along +z.", "each": [{"state": "the starting surface", "formula": "Mn₂₄Cl₄₈", "bonded_neighbours_Å": {"Mn10": "Cl62 2.41, Cl61 2.41, Cl28 2.46, Cl59 2.59, Cl60 2.59"}, "bonds_that_tie_it_to_the_surface_Å": {"Mn10": [2.41, 2.41, 2.46, 2.59, 2.59]}, "bader_charges_e": {"Mn10": 1.41}, "moments_muB": {"cell": 120.0, "Mn10": 4.63, "sizes on the other Mn": "4.61 to 4.63"}, "gap_eV": {"r²SCAN+rVV10": 2.5, "HSE06-D3(BJ)": 4.2}, "band_edges_from_the_vacuum_eV": {"r²SCAN+rVV10": {"highest_filled": -6.2, "lowest_empty": -3.71}, "HSE06-D3(BJ)": {"highest_filled": -7.09, "lowest_empty": -2.89}}, "dipole_e_Å": 0.0, "positions_Å": "Mn10 12.88 0.41 13.81; Cl28 13.06 0.14 11.37; Cl59 15.41 -0.12 13.95; Cl60 12.34 -2.12 13.95; Cl61 13.61 2.65 14.31; Cl62 10.54 0.65 14.31"}, {"state": "the surface with 1 N₂H₄ on its Mn atom", "formula": "Mn₂₄N₂H₄Cl₄₈", "other_starts_relaxed_by_dft_lie_higher_by_eV": [0.14, 0.17], "bonded_neighbours_Å": {"Mn10": "N73 2.20, Cl61 2.45, Cl28 2.47, Cl60 2.49, Cl59 2.51"}, "bonds_that_tie_it_to_the_surface_Å": {"Mn10": [2.45, 2.47, 2.49, 2.51]}, "ligands'_bonds_to_metal_atoms_Å": ["N₂H₄: N73–Mn10 2.20, N74–Mn15 2.27"], "rise_from_its_starting_place_Å": 0.12, "bader_charges_e": {"Mn10": 1.42, "N73": -0.81, "sum over the ligands": 0.1}, "moments_muB": {"cell": 120.0, "Mn10": 4.62, "sizes on the other Mn": "4.59 to 4.63"}, "gap_eV": {"r²SCAN+rVV10": 2.13, "HSE06-D3(BJ)": 3.88}, "dipole_e_Å": -0.4}, {"state": "the surface with 2 N₂H₄ on its Mn atom", "formula": "Mn₂₄N₄H₈Cl₄₈", "other_starts_relaxed_by_dft_lie_higher_by_eV": [0.04, 0.06, 0.13, 0.13], "bonded_neighbours_Å": {"Mn10": "N79 2.21, N73 2.23, Cl62 2.52, Cl60 2.56, Cl59 2.59, Cl28 2.61"}, "bonds_that_tie_it_to_the_surface_Å": {"Mn10": [2.52, 2.56, 2.59, 2.61]}, "ligands'_bonds_to_metal_atoms_Å": ["N₂H₄: N73–Mn10 2.23, N74–Mn22 2.26", "N₂H₄: N79–Mn10 2.21"], "rise_from_its_starting_place_Å": 0.4, "bader_charges_e": {"Mn10": 1.44, "N73": -0.79, "N79": -0.8, "sum over the ligands": 0.17}, "moments_muB": {"cell": 120.0, "Mn10": 4.59, "sizes on the other Mn": "4.59 to 4.63"}, "gap_eV": {"r²SCAN+rVV10": 2.25, "HSE06-D3(BJ)": 4.03}, "band_edges_from_the_vacuum_eV": {"r²SCAN+rVV10": {"highest_filled": -5.64, "lowest_empty": -3.39}, "HSE06-D3(BJ)": {"highest_filled": -6.63, "lowest_empty": -2.61}}, "dipole_e_Å": 0.26, "positions_Å": "Mn10 12.86 0.12 14.21; Mn22 16.08 2.40 14.31; Cl28 13.00 0.14 11.60; Cl59 15.43 -0.15 13.98; Cl60 12.23 -2.35 13.98; Cl62 10.38 0.47 14.43; N73 12.97 2.34 14.45; N74 14.00 3.00 13.69; H75 12.06 2.78 14.27; H76 13.19 2.47 15.44; H77 13.84 2.80 12.71; H78 13.92 4.02 13.79; N79 13.21 0.02 16.39; N80 12.31 0.91 17.07; H81 13.22 -0.92 16.80; H82 14.15 0.42 16.51; H83 11.37 0.63 16.85; H84 12.45 0.85 18.07"}, {"state": "N₂H₄", "formula": "N₂H₄", "other_starts_relaxed_by_dft_lie_higher_by_eV": [0.12], "bader_charges_e": {"N1": -0.69}}, {"state": "the surface without its Mn atom and 2 Cl", "formula": "Mn₂₃Cl₄₆", "bonded_neighbours_Å": {"Cl27": "Mn22 2.41, Mn23 2.41", "Cl58": "Mn21 2.30, Mn22 2.53", "Cl59": "Mn14 2.30, Mn23 2.53", "Mn22": "Cl27 2.41, Cl58 2.53, Cl52 2.53, Cl57 2.61, Cl48 2.61, Cl46 2.66", "Mn23": "Cl27 2.41, Cl59 2.53, Cl52 2.53, Cl44 2.61, Cl55 2.61, Cl50 2.66", "Mn21": "Cl58 2.30, Cl63 2.35, Cl57 2.43, Cl56 2.44", "Mn14": "Cl59 2.30, Cl60 2.35, Cl44 2.43, Cl45 2.44"}, "moments_muB": {"cell": 115.0, "sizes on the other Mn": "4.60 to 4.63"}, "gap_eV": {"r²SCAN+rVV10": 2.47, "HSE06-D3(BJ)": 4.17}, "dipole_e_Å": 0.17, "positions_Å": "Mn14 9.83 -2.12 13.86; Mn21 16.43 2.19 13.86; Mn22 15.44 -0.28 11.58; Mn23 12.49 -2.21 11.58; Cl27 13.07 0.13 11.41; Cl58 15.49 0.10 14.08; Cl59 12.12 -2.10 14.08"}, {"state": "MnCl₂(N₂H₄)₂", "formula": "MnN₄H₈Cl₂", "other_starts_relaxed_by_dft_lie_higher_by_eV": [0.09], "bonded_neighbours_Å": {"Mn1": "N10 2.23, N4 2.23, Cl3 2.26, Cl2 2.26"}, "bader_charges_e": {"Mn1": 1.36, "Cl2": -0.74, "Cl3": -0.74, "N4": -0.78, "N10": -0.78}, "moments_muB": {"molecule": 5.0, "Mn1": 4.57, "Cl2": 0.13, "Cl3": 0.13}, "homo_lumo_gap_eV": {"r²SCAN+rVV10": 3.63, "HSE06-D3(BJ)": 5.14}, "positions_Å": "Mn1 8.43 7.99 9.95; Cl2 6.51 8.97 10.61; Cl3 9.91 6.30 10.22; N4 9.65 9.84 9.68; N5 8.80 10.80 9.02; H6 10.10 10.22 10.51; H7 10.37 9.57 9.02; H8 7.93 10.81 9.54; H9 9.21 11.73 9.07; N10 8.43 8.07 7.72; N11 9.81 7.94 7.31; H12 8.14 9.02 7.51; H13 7.82 7.41 7.25; H14 10.18 7.14 7.82; H15 9.86 7.74 6.31"}, {"state": "MnCl₂", "formula": "MnCl₂", "bonded_neighbours_Å": {"Mn1": "Cl2 2.16, Cl3 2.16"}, "bader_charges_e": {"Mn1": 1.31, "Cl3": -0.66}, "moments_muB": {"molecule": 5.0, "Mn1": 4.75, "Cl2": 0.13, "Cl3": 0.13}}]}, "run_times": ["r²SCAN+rVV10 relaxation in our DFT code, with the learned potential PET-MAD choosing the steps, 11 runs (69 to 84 atoms): 179 to 673 s each on 16 vCPUs (AMD EPYC, AMD EPYC 9755, Intel Xeon).", "r²SCAN+rVV10 single point in our DFT code, with a search for lower electronic states, 11 runs (69 to 84 atoms): 123 to 414 s each on 16 vCPUs (AMD EPYC, AMD EPYC 9755).", "search for low forms with the learned potential PET-MAD and D3(BJ), 7 runs (69 to 84 atoms): 584 to 1,618 s each on 16 vCPUs (AMD EPYC, Intel Xeon).", "search for low forms with the learned potential PET-MAD and D3(BJ) (72 atoms): 858 s on 32 vCPUs (AMD EPYC).", "rev-vdW-DF2 single point in our DFT code, with a search for lower electronic states, 5 runs (69 to 84 atoms): 45 to 220 s each on 16 vCPUs (AMD EPYC, AMD EPYC 9755).", "RPBE single point in our DFT code, with a search for lower electronic states, 5 runs (69 to 84 atoms): 33 to 126 s each on 16 vCPUs (AMD EPYC, AMD EPYC 9755).", "HSE06-D3(BJ) single point in our DFT code, with a search for lower electronic states, 3 runs (69 to 72 atoms): 20 to 24 s each on one H200.", "ωB97M-V single point in our DFT code, with a search for lower electronic states, 2 runs (69 to 72 atoms): 53 to 66 s each on one H200.", "anneals by molecular dynamics, and relaxations with a learned potential, and not DFT, 4 runs (69 to 84 atoms): 38 to 120 s each on one shared H100.", "HSE06-D3(BJ) single point in our DFT code, with a search for lower electronic states, 2 runs (78 to 84 atoms): 22 to 23 s each on one H100.", "ωB97M-V single point in our DFT code, with a search for lower electronic states, 3 runs (69 to 84 atoms): 60 to 74 s each on one H100.", "search for a molecule's low forms with the learned potential OrbMol-v2, 3 runs (3 to 15 atoms): 19 to 139 s each on 8 vCPUs (AMD EPYC, Intel Xeon).", "r²SCAN+rVV10 relaxation of a molecule in our DFT code, with the learned potential OrbMol-v2 choosing the steps, 5 runs (3 to 15 atoms): 25 to 212 s each on 16 vCPUs (AMD EPYC, Intel Xeon).", "r²SCAN+rVV10 single point of a molecule in our DFT code, with a search for lower electronic states, 3 runs (3 to 6 atoms): 27 to 61 s each on 8 vCPUs (AMD EPYC).", "rev-vdW-DF2 single point of a molecule in our DFT code, with a search for lower electronic states, 2 runs (3 to 6 atoms): 35 to 45 s each on 8 vCPUs (AMD EPYC).", "RPBE single point of a molecule in our DFT code, with a search for lower electronic states, 2 runs (3 to 6 atoms): 20 to 24 s each on 8 vCPUs (AMD EPYC).", "HSE06-D3(BJ) single point of a molecule in our DFT code, with a search for lower electronic states (6 atoms): 21 s on 8 vCPUs (AMD EPYC).", "ωB97M-V single point of a molecule in our DFT code, with a search for lower electronic states (6 atoms): 74 s on 8 vCPUs (AMD EPYC).", "r²SCAN+rVV10 single point of a molecule in our DFT code, with a search for lower electronic states, 2 runs (15 atoms): 79 to 123 s each on 16 vCPUs (AMD EPYC, Intel Xeon).", "rev-vdW-DF2 single point of a molecule in our DFT code, with a search for lower electronic states (15 atoms): 47 s on 16 vCPUs (Intel Xeon).", "RPBE single point of a molecule in our DFT code, with a search for lower electronic states (15 atoms): 46 s on 16 vCPUs (Intel Xeon).", "HSE06-D3(BJ) single point of a molecule in our DFT code, with a search for lower electronic states (15 atoms): 103 s on 16 vCPUs (AMD EPYC 9755).", "ωB97M-V single point of a molecule in our DFT code, with a search for lower electronic states (15 atoms): 448 s on 16 vCPUs (AMD EPYC 9755).", "HSE06-D3(BJ) single point of a molecule in our DFT code, with a search for lower electronic states (3 atoms): 15 s on one H200.", "ωB97M-V single point of a molecule in our DFT code, with a search for lower electronic states (3 atoms): 23 s on one H200.", "r²SCAN+rVV10 single point of the bulk crystal in our DFT code, with a search for lower electronic states (3 atoms): 7 s on 16 vCPUs (AMD EPYC).", "rev-vdW-DF2 single point of the bulk crystal in our DFT code, with a search for lower electronic states (3 atoms): 6 s on 16 vCPUs (AMD EPYC).", "RPBE single point of the bulk crystal in our DFT code, with a search for lower electronic states (3 atoms): 6 s on 16 vCPUs (AMD EPYC).", "HSE06-D3(BJ) single point of the bulk crystal in our DFT code, with a search for lower electronic states (3 atoms): 14 s on one H100.", "ωB97M-V single point of the bulk crystal in our DFT code, with a search for lower electronic states (3 atoms): 23 s on one H200."]}